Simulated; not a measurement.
{"formula": "LaGe", "space_group": "Cmcm", "property": "electric field gradients and quadrupole couplings", "method": {"name": "r²SCAN", "program": "dft", "known_error": "In our tests on 74 crystals, none a known magnet or with a U, 83 quadrupole couplings lay typically 10% from the measured ones, but small ones can be far off, and in four salts with nearly degenerate d orbitals Fe's Mössbauer splittings were mostly 1.6 to 3 times too large."}, "notes": ["The gradients are for atoms at rest. Vzz is the tensor's principal value of largest size. A coupling is the size of eQVzz/h, for the isotope's tabulated quadrupole moment Q (Stone, IAEA, INDC(NDS)-0833, 2021).", "The gradients are those of the magnetic state, whose order, uneven filling of the orbitals or slight distortion can give a site a gradient or an asymmetry that the structure's symmetry forbids. Where it makes a site's atoms differ, the largest is given. An NQR line leaves out the hyperfine field of that order, which would split it.", "The remaining notes are on the crystal's structure and ground state.", "A crystal with this formula and space group has been made, but this one began from another, predicted structure, and needn't have the same arrangement of atoms."], "caution": "Some of these results are doubtful; see the notes after them.", "structure": {"cell": {"a": 4.578, "b": 11.439, "c": 4.13}, "sites": [["La", "4c", 0, 0.1404, 0.25], ["Ge", "4c", 0, 0.4254, 0.25]], "relaxed_in": "r²SCAN", "starting_structure": "a calculated one from the Alexandria database"}, "values": {"sites": {"La": {"Vzz_1e21_V_per_m2": -3.38, "asymmetry": 0.93, "Vzz_axis": "along c", "isotope": "139La", "quadrupole_coupling_size_MHz": 16.8, "highest_NQR_line_MHz": 3.27}, "Ge": {"Vzz_1e21_V_per_m2": -10.9, "asymmetry": 0.47, "isotope": "73Ge", "quadrupole_coupling_size_MHz": 51.6, "highest_NQR_line_MHz": 8.45}}}, "ground_state": {"method": "r²SCAN", "program": "dft", "energy_above_hull_meV_per_atom": 11, "magnetic_order": "antiferromagnetic"}, "notes_on_the_results": {"notes": ["At Ge, a coarser mesh of k-points may change the gradient by up to a quarter, or by 0.04 × 10²¹ V/m² where it is small.", "Where the asymmetry is near 1, Vzz's sign and axis say little.", "The remaining notes are on the crystal's structure and ground state.", "The crystal lies 11 meV per atom above another structure of this formula, a measured one (COD 7222537) in space group Cmcm too but with its atoms arranged differently.", "Only some starts reach its moments, and DFT often gives such a metal moments that the real one lacks, so this one's may not be real."]}, "run_times": {"this_property": ["r²SCAN single point with electric field gradients, 2 runs (8 atoms, spin-polarised): 44 s (880 k-points) and 98 s (1,800 k-points) on 16 vCPUs (Intel Xeon)."]}}